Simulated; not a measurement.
{"property": "local vibrational modes of a defect", "host": "bulk 2H-MoS₂", "formula": "MoS2", "defect": "N on a site of S", "symbol": "N_S", "charge": "0", "space_group_of_the_host": "P6_3/mmc", "series": ["Local modes of an atom on a site of S in bulk 2H-MoS₂", "Local modes of N_S in bulk 2H-MoS₂, by charge", "Local modes of N_S(0) across hosts"], "method": "Every value is calculated by DFT, and not measured, in the plane-wave PAW program VASP 6.6.1, and is in the meta-GGA r²SCAN unless it's under another method's name. The cell has 72 sites, on the measured lattice (Physical Review B 65, 0921051, 2002), with one mean-value k-point, a cutoff of 500 eV and the PAW files Mo_sv_GW, N_GW_new and S_GW. Each run began with a rough one in PBEsol. The form and spin that it starts from were the lowest at this charge in HSE06, in a search of many sites, shapes and spins in our DFT code, on an earlier build, in which this charge is stable for some Fermi levels. That leaves out states whose carrier spreads into the host's bands. Such a search misses a lower form in about 4% of cases. r²SCAN relaxed that start, and moved the light atom (N#1) by ±0.02 Å along three axes. The other force constants began as the perfect supercell's in r²SCAN, with guessed springs for new bonds. Those that a local mode needs were then calculated, by further moves along it, until at least 95% of it lay along calculated moves. That analysis is by our own code. To compare methods, the screened hybrid HSE06 and the GGAs PBEsol and RPBE were each set to relax the defect in that cell, and to move it there along the highest of those modes, up to three (only the highest of a degenerate set), allowing for a small change in their shape. All keep that one lattice. Each method's own would change its values. There is no dispersion term, spin–orbit coupling, temperature or zero-point expansion of the lattice.", "lab_check": "For modes of heavier atoms, r²SCAN passed a check against 45 measured lines in semiconductors, with none in an oxide. It found no mode for one. Its harmonic values of the rest were 2.0% off on average and 9% at worst, and its changes between defects in one host were 8% off, with the right sign in 269 of the 270 that were over 3%. HSE06 was about 2% off, and PBEsol and RPBE 3 to 4% too low. Over both H and heavier atoms, 45 isotope shifts were 4.6% off. Most of the measured lines were read in abstracts, reviews and tables, and no mode in a gap of the host's bands was among them.", "known_error": "In 95 defects in oxides, nitrides and other crystals with wide gaps, a cell of about twice this size changed local modes by 0.5% on average and 2.6% at most, but for one that relaxed otherwise. A 2×2×2 k-mesh changed those of about 120 defects by 0.2% on average and 3% at most. Harder PAW files at 950 eV changed 115 defects' modes by 0.5% on average and 7% at most. Moving every atom changed three defects' by at most 0.2%. A mode near a band's edge can count as local in one cell and not in another, and one can be missed if it's weakly localised, above all in a gap, or if it lies mostly on a displaced neighbour. Under 1,000 cm⁻¹ HSE06's values, which come from its forces, are now and then rough. ", "definitions": "A local mode here lies outside the perfect crystal's phonon bands (over 1% above their top, or in a gap and 2.5% clear of them), and has at least 30% of its kinetic energy on the light atoms and their neighbours. The defect's other atoms may have modes of their own, which are given apart, and only where they were calculated and lie over 2% above the bands. The point group is that of the atoms within about 3 Å of the defect, to 0.05 Å. Modes that it makes degenerate are given as one, at their mean, since the cell's shape and its k-points can split them, and can lower the point group too. Wavenumbers are harmonic unless they're called anharmonic, and are for each element's commonest isotope. Whether a mode shows in infrared absorption or Raman scattering isn't calculated. A light atom's force constants and own wavenumbers are with every other atom held, along its three principal axes, and aren't lines of a spectrum. Its quartiles are those of the wavenumbers among which its kinetic energy along that axis is shared once all atoms move. Inside the host's bands these are rough, since they rest mostly on the perfect crystal's force constants, and are no sharp lines. A small v is a vacancy.", "structure_in_r²SCAN": {"shape": "One N lies 0.56 Å from a 3-fold site of S, with 3 Mo at 2.00 to 2.01 Å.", "point_group": "C3v", "atoms_Å": {"N#1": "0.000 0.000 0.000", "Mo#2": "1.501 0.866 1.007", "Mo#3": "-1.503 0.866 1.006", "Mo#4": "-0.001 -1.736 1.010"}, "largest_force_left_eV/Å": 0.004}, "electrons_in_r²SCAN": {"net_spin_μB": 1, "moments_in_the_atoms'_spheres_μB": {"N#1": 0.15}, "least_gap_within_one_spin_at_the_k_point_eV": 0.53, "energies_of_other_net_spins_above_it_unrelaxed_eV": {"3 μB": 1.64}}, "top_of_the_host's_phonon_bands_in_r²SCAN": "476 cm⁻¹, from the force constants of a perfect cell of 120 sites. Those lack the long-range field of the longest longitudinal optical waves, which may lie higher, or in a gap. Without that field a gap among the optical bands can also close, and a mode in it then isn't listed.", "local_modes": [{"r²SCAN_wavenumber_cm⁻¹": 598, "degeneracy": 1, "lies": "26% above the host's phonon bands", "shares_of_its_kinetic_energy": {"N#1": 0.87, "Mo#2": 0.03, "Mo#3": 0.03, "Mo#4": 0.03}, "moves_for_a_longest_of_1": {"N#1": "-0.01 -0.03 -1.00", "Mo#2": "0.04 0.03 0.04", "Mo#3": "-0.04 0.03 0.04", "Mo#4": "0.00 -0.05 0.05"}, "changes_of_bonds_with_those_moves": {"N#1–Mo#2": 0.58, "N#1–Mo#3": 0.57, "N#1–Mo#4": 0.54}, "direction_of_N#1's_move": "2° from the c axis", "isotopes_in_r²SCAN": [{"change": "¹⁵N in place of ¹⁴N at N#1", "wavenumber_cm⁻¹": 580, "shift_cm⁻¹": -17.4}], "by_method_cm⁻¹": {"r²SCAN": 598, "HSE06": 613, "PBEsol": 584, "RPBE": 576, "r²SCAN on a shifted 2×2×2 k-mesh": 600}, "methods'_range_as_%_of_their_mean": 6.2}, {"r²SCAN_wavenumber_cm⁻¹": 558, "degeneracy": 2, "split_in_this_cell_into_cm⁻¹": [562, 555], "lies": "17% above the host's phonon bands", "shares_of_its_kinetic_energy": {"N#1": 0.92, "Mo#4": 0.02}, "isotopes_in_r²SCAN": [{"change": "¹⁵N in place of ¹⁴N at N#1", "wavenumber_cm⁻¹": 541, "shift_cm⁻¹": -17.4}], "by_method_cm⁻¹": {"r²SCAN": 562, "HSE06": 563, "PBEsol": 559, "RPBE": 548, "r²SCAN on a shifted 2×2×2 k-mesh": 556}, "methods'_range_as_%_of_their_mean": 2.7}, {"r²SCAN_wavenumber_cm⁻¹": 252, "degeneracy": 1, "lies": "in the gap between the host's phonon bands, from 241 to 287 cm⁻¹", "motion": "It's mostly a motion of other atoms, with under a tenth of its kinetic energy on N#1.", "shares_of_its_kinetic_energy": {"Mo#3": 0.2, "Mo#2": 0.2, "Mo#4": 0.18}, "moves_for_a_longest_of_1": {"N#1": "-0.01 -0.01 0.75", "Mo#2": "0.89 0.43 0.03", "Mo#3": "-0.91 0.42 0.03", "Mo#4": "-0.01 -0.93 0.02"}, "changes_of_bonds_with_those_moves": {"N#1–Mo#2": 0.5, "N#1–Mo#3": 0.5, "N#1–Mo#4": 0.43}, "by_method_cm⁻¹": {"r²SCAN": 252, "HSE06": 251, "PBEsol": 248, "RPBE": 246, "r²SCAN on a shifted 2×2×2 k-mesh": 250}, "methods'_range_as_%_of_their_mean": 2.3}], "light_atoms_in_r²SCAN": [{"atom": "N#1", "neighbours_Å": {"Mo#2": 2.004, "Mo#3": 2.005, "Mo#4": 2.008}, "principal_axes": [{"axis": "0.01 0.04 1.00", "force_constant_eV/Å²": 16.5, "own_wavenumber_cm⁻¹": 566, "quartiles_cm⁻¹": [600, 600, 600]}, {"axis": "1.00 0.05 -0.01", "force_constant_eV/Å²": 15.3, "own_wavenumber_cm⁻¹": 545, "quartiles_cm⁻¹": [560, 560, 560]}, {"axis": "-0.05 1.00 -0.04", "force_constant_eV/Å²": 14.9, "own_wavenumber_cm⁻¹": 538, "quartiles_cm⁻¹": [550, 550, 550]}]}], "bonds_by_method_Å": {"mean from N#1 to Mo#2, Mo#3 and Mo#4": {"r²SCAN": 2.006, "HSE06": 1.996, "PBEsol": 2.003, "RPBE": 2.017, "r²SCAN on a shifted 2×2×2 k-mesh": 2.006}}, "host_crystal": {"primitive_cell_Å": ["3.1690 0.0000 0.0000", "-1.5845 2.7444 0.0000", "0.0000 0.0000 12.3240"], "supercell_matrices": {"72 sites": [[2, 4, 0], [2, -2, 0], [-1, 0, -1]]}}, "run_times": ["r²SCAN relaxation, force constants and local modes, in VASP, in the small cell (72 atoms): 4,376 s on 16 vCPUs (AMD EPYC).", "HSE06 relaxation and displacements, in VASP, in the small cell (72 atoms): 10,522 s on 32 vCPUs (AMD EPYC).", "PBEsol relaxation and displacements, in VASP, in the small cell (72 atoms): 1,591 s on 16 vCPUs (AMD EPYC).", "RPBE relaxation and displacements, in VASP, in the small cell (72 atoms): 1,535 s on 16 vCPUs (Intel Xeon).", "r²SCAN relaxation and displacements, in VASP, in the small cell, on a 2×2×2 k-mesh (72 atoms): 3,339 s on 32 vCPUs (AMD EPYC).", "r²SCAN single point at another spin, in VASP, in the small cell (72 atoms): 244 s on 16 vCPUs (Intel Xeon)."]}